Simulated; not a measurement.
{"formula": "CrRhAl2", "space_group": "Fm-3m", "property": "magnetic ground state among collinear orders", "method": {"name": "r²SCAN", "program": "dft", "known_error": "On metals of V to Ni other than oxides and halides in our tests, it told rightly whether a magnet has a net moment or is an antiferromagnet in 82 of 96, made strong magnets' net moments 14% too large on average, and gave moments to 13 of 22 that have no magnetic order. Its competing phases and elements may have used any of our builds. Put on one zero, their energies agreed within 0.13 meV per atom in nine of ten, but about one magnetic run in fifty ended in another state."}, "notes": ["The moments are spins alone, and a site's is that within a sphere whose radius is about 0.4 of its atom's shortest bond.", "The polarisation is averaged over about 0.1 eV.", "Moments that are too large can reverse the polarisation's sign, as they do in iron.", "r²SCAN puts the magnetic metals Cr, Fe and Co too low in energy beside many of their compounds, so one that has been made can seem unstable, most of all where that element is among its competing phases.", "In our tests r²SCAN made most magnetic metals' net moments too large, a few by over half. A weak moment can be several times too large, and even a large one may not be real."], "caution": "Some of these results are doubtful; see the notes after them.", "values": {"magnetic_order": "ferromagnetic", "kind_of_order_is_decided_in_this_method": true, "net_moment_μB_per_formula_unit": 3.25, "magnetisation_T": 0.69, "site_moments_μB": {"Cr": 3.09, "Rh": 0.03, "Al": -0.04}, "spin_polarisation_at_fermi_level_percent": 65, "list_of_orders": [{"order": "parallel spins", "energy_meV_per_magnetic_atom": 0}, {"order": "spins opposed in 1/4 of the Cr–Cr pairs at 4.26 Å and half at 6.03 Å", "energy_meV_per_magnetic_atom": 61}, {"order": "spins opposed in half of the Cr–Cr pairs at 4.26 Å and all at 6.03 Å", "energy_meV_per_magnetic_atom": 151}, {"order": "spins opposed in 2/3 of the Cr–Cr pairs at 4.26 Å and 1/3 at 6.03 Å", "energy_meV_per_magnetic_atom": 250}]}, "structure": {"cell": {"a": 6.03}, "sites": [["Cr", "4a", 0, 0, 0], ["Rh", "4b", 0.5, 0.5, 0.5], ["Al", "8c", 0.25, 0.25, 0.25]], "relaxed_in": "r²SCAN", "starting_structure": "a calculated one from the Alexandria database"}, "ground_state": {"method": "r²SCAN", "program": "dft", "energy_above_hull_meV_per_atom": 26}, "notes_on_the_results": {"notes": ["By their coarse meshes of k-points, the list's energies can be several meV off.", "This is the lowest state found from five collinear starts. The list's distances and energies, per Cr, are from rougher runs with fewer k-points, on the structure relaxed from parallel spins. With the two compared states relaxed and with the full k-points, the best other state of short period (spins opposed in half of the pairs at 4.26 Å and all at 6.03 Å) lies 142 meV per Cr higher. An order that turns over less often, as with two layers up and two down, or unevenly, as with one spin in four, lies closer to parallel spins, at +52 meV per Cr with the full k-points, but isn't counted as the best other state. The list leaves out further states, from +287 up."]}}